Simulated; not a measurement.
{"formula": "CdP2", "space_group": "I4_122", "property": "Seebeck coefficient against doping and temperature", "of": {"carriers": "holes"}, "method": {"name": "Boltzmann equation at a constant relaxation time, on HSE06's bands with spin–orbit coupling, as our own script fitted them to its levels and r²SCAN's", "program": "The DFT code and BoltzTraP2 26.3.1", "known_error": "In our tests on 16 doped crystals with gaps under 1 eV in r²SCAN, it missed 66 measured coefficients by 20 μV/K in the median, and nine in ten by under 70."}, "notes": ["BoltzTraP2 interpolated the bands from 314 k-points that symmetry leaves distinct, and misses further points near the edges by about 1 meV.", "Each mass is that of one parabolic band with as many holes and the same conductivity or Seebeck coefficient.", "The values without an axis are for grains of all orientations side by side.", "While one sign of carrier conducts, the coefficient depends on how the relaxation time changes with energy, and not on its length. The second set of values has scattering in proportion to the density of states, which in doped crystals missed measurements by more, nearly always falling short, and sometimes had the wrong sign.", "The highest power factor is sought among the dopings of 10¹⁷ to 10²¹ per cm³ that give the coefficient the carriers' own sign, and leave the Fermi level within 0.5 eV of the gap.", "Doping only moves the Fermi level in the static crystal's bands, which is crude at 10²¹ per cm³. Phonon drag and polarons are left out, and whether the crystal can be so doped or so heated isn't calculated."], "structure": {"cell": {"a": 7.75, "c": 4.481}, "sites": [["Cd", "4a", 0, 0, 0], ["P", "8f", 0.4234, 0.25, 0.125]], "relaxed_in": "r²SCAN", "starting_structure": "a calculated one from the Alexandria database"}, "values": {"net_doping_per_cm3": [1e+18, 1e+19, 1e+20, 1e+21], "seebeck_coefficient_microvolt_per_K": {"300 K": [484, 289, 120, 28], "600 K": [579, 382, 194, 56], "900 K": [632, 435, 242, 86]}, "seebeck_coefficient_with_scattering_by_density_of_states_microvolt_per_K": {"300 K": [427, 236, 82, 6], "600 K": [522, 326, 145, 14], "900 K": [573, 377, 187, 26]}, "seebeck_coefficient_by_axis_microvolt_per_K": {"a": {"300 K": [486, 291, 122, 27], "600 K": [581, 384, 196, 54], "900 K": [634, 436, 243, 84]}, "c": {"300 K": [482, 287, 118, 29], "600 K": [576, 379, 192, 59], "900 K": [631, 434, 242, 88]}}, "conductivity_over_relaxation_time_1e18_per_ohm_m_s": {"300 K": [0.051, 0.51, 5.3, 48], "600 K": [0.052, 0.52, 5.3, 46], "900 K": [0.051, 0.51, 5.1, 43]}, "conductivity_over_relaxation_time_by_axis_1e18_per_ohm_m_s": {"a": {"300 K": [0.04, 0.4, 4.1, 39], "600 K": [0.041, 0.41, 4.2, 37], "900 K": [0.041, 0.41, 4.0, 34]}, "c": {"300 K": [0.074, 0.75, 7.6, 67], "600 K": [0.075, 0.75, 7.4, 65], "900 K": [0.072, 0.72, 7.2, 61]}}, "undoped_seebeck_coefficient_microvolt_per_K": {"900 K": -220}, "undoped_seebeck_coefficient_with_scattering_by_density_of_states_microvolt_per_K": {"900 K": -549}, "undoped_seebeck_coefficient_by_axis_microvolt_per_K": {"a": {"900 K": 173}, "c": {"900 K": -422}}, "undoped_conductivity_over_relaxation_time_1e18_per_ohm_m_s": {"900 K": 0.0016}, "undoped_conductivity_over_relaxation_time_by_axis_1e18_per_ohm_m_s": {"a": {"900 K": 0.00081}, "c": {"900 K": 0.0031}}, "undoped_carriers_of_each_sign_per_cm3": {"900 K": 1.1e+16}, "fermi_level_below_the_valence_band_top_eV": {"300 K": [-0.08, -0.01, 0.08, 0.36], "600 K": [-0.21, -0.09, 0.05, 0.35], "900 K": [-0.37, -0.19, 0.01, 0.32]}, "conductivity_mass_in_electron_masses": {"300 K": [0.55, 0.55, 0.53, 0.58], "600 K": [0.54, 0.54, 0.54, 0.61], "900 K": [0.55, 0.55, 0.55, 0.65]}, "seebeck_mass_in_electron_masses": {"300 K": [0.93, 0.93, 0.97, 0.92], "600 K": [0.97, 0.97, 0.98, 0.96], "900 K": [0.98, 0.98, 0.99, 1.0]}, "highest_power_factor_over_relaxation_time_1e10_W_per_m_K2_s": {"300 K": 7.6, "600 K": 22, "900 K": 38}, "doping_at_that_power_factor_per_cm3": {"300 K": 1e+20, "600 K": 2e+20, "900 K": 4e+20}, "seebeck_coefficient_at_that_power_factor_microvolt_per_K": {"300 K": 109, "600 K": 132, "900 K": 144}, "gap_of_these_bands_eV": 1.36}, "ground_state": {"method": "r²SCAN", "program": "dft", "energy_above_hull_meV_per_atom": 20, "magnetic_order": "none"}, "notes_on_the_results": {"notes": ["The bands are r²SCAN's, corrected by a fit to HSE06's own levels at 57 k-points. Near the edges the fit misses a point that is left out of it by about 2 meV, on average.", "The bands have a gap of 1.36 eV, against a gap of 0.98 eV in r²SCAN with spin–orbit coupling.", "Within 0.3 eV of their top, the valence bands have maxima at a point near k = (0.01, 0, 0.3) (2 valleys) and at the zone-boundary point k = (1, 0, 0) (one valley, 0.08 eV lower). Here k is in the reciprocal axes of the conventional cell. Valleys with a barrier of under 15 meV between them count as one.", "The undoped values hang on the gap, and the coefficient above all on the assumption that electrons and holes have the same relaxation time. At 900 K they hold only for a perfect crystal, since a real one's defects can outnumber so few carriers. At 300 and 600 K the gap is too wide for the sums to give them.", "The remaining notes are on the crystal's structure and ground state.", "The crystal lies 20 meV per atom above another structure of this formula, one from the Materials Project in space group P4_12_12.", "At its size, the gap in r²SCAN is typically 20 to 40% too narrow, by our tests, and can be under half the real one."]}, "run_times": {"this_property": ["r²SCAN+SOC single point with band energies, 4 runs (6 atoms, 81 k-points): from 9 s (bands at 42 k-points) to 14 s (bands at 128 k-points) on 16 vCPUs (AMD EPYC), summing to 44 s.", "r²SCAN+SOC single point with band energies, 4 runs (6 atoms, 81 k-points): from 10 s (bands at 9 k-points) to 15 s (bands at 16 k-points) on 4 vCPUs (AMD EPYC), summing to 51 s.", "Gaussian-process model of a hybrid's correction to the bands, 3 runs: 1 to 2 s each on 4 vCPUs (AMD EPYC), summing to 4 s.", "HSE06+SOC single point with band energies, 2 runs (6 atoms, 45 k-points, light settings): 64 s (bands at 28 k-points) and 72 s (bands at 20 k-points) on 16 vCPUs (AMD EPYC).", "BoltzTraP2, band interpolation and Boltzmann transport (6 atoms, 10 bands, 314 irreducible k-points): 13 s on 4 vCPUs (AMD EPYC).", "BoltzTraP2, band interpolation and search for valleys (6 atoms, 10 bands, 314 irreducible k-points): 9 s on 4 vCPUs (AMD EPYC).", "Together these used 53 vCPU-minutes."]}}